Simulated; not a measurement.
{"formula": "PbO", "space_group": "Pbcm", "property": "point defect", "of": {"defect": "La on Pb's site"}, "method": {"name": "r²SCAN+rVV10 supercell at one k-point, searched from several starting structures in PBEsol, relaxed in VASP, given its energies by single points in our DFT code, corrected for its size, and set against HSE06's band edges", "program": "VASP 6.6.1 for the supercells' structures, with our DFT code for their energies, our DFT code for the band edges and the permittivity, and pydefect 0.10.1 for the correction", "known_error": "Twenty donors' levels were 0.15 eV from measured ones on average, but the seven deeper than 0.1 eV were 0.4 off and the worst 1.4; formation energies were 0.5 eV off for Schottky and Frenkel pairs, nearly all in halides, and a like calculation of neutral oxygen vacancies was 0.8 eV off. All those tests but the oxygen vacancies' had VASP's energies for the supercells, and not our DFT code's. The cells weren't relaxed again in our DFT code, which would usually change the energies only slightly."}, "notes": ["Where La has a partly filled d or f shell, its levels are less sure, since r²SCAN misplaces such a shell.", "Only the nearest neighbours are listed, so longer bonds may be left out. In such a compound of Pb, HSE06's gap may be too wide as well as too narrow, and the levels' depths err with it. The edges' error also passes into the formation energies of charged states, and of those with a shallow or localised carrier.", "The remaining notes are on the crystal's structure and ground state.", "The gap in r²SCAN+rVV10 is typically 20 to 30% too narrow, by our tests.", "With spin–orbit coupling a gap in r²SCAN+rVV10 is usually too narrow, so it needn't be nearer the real one than the gap without."], "values": {"host_band_gap_eV": 2.96, "stable_charges": [1, 0], "transition_levels": [{"charges": "+1/0", "above_valence_band_eV": 2.95, "below_conduction_band_eV": 0.01, "kind": "shallow donor"}], "formation_energy_with_fermi_level_at_valence_band_top_eV": {"+1": -0.73, "0": 2.22, "-1": 5.5}, "formation_energy_with_fermi_level_in_mid_gap_eV": 0.74, "growth_for_these_energies": {"favours_the_defect": "most", "chemical_potentials_from_elements_at_0_K_eV": {"La": -5.68, "Pb": 0.0}, "in_equilibrium_with": ["elemental Pb", "solid Pb₄La₂O₇"]}}, "structure": {"cell": {"a": 5.93, "b": 5.509, "c": 4.706}, "sites": [["Pb", "4d", 0.2298, 0.0109, 0.25], ["O", "4d", 0.1329, 0.407, 0.25]], "relaxed_in": "r²SCAN+rVV10", "starting_structure": "a measured one from the Crystallography Open Database"}, "ground_state": {"method": "r²SCAN+rVV10", "program": "our DFT code", "energy_above_hull_meV_per_atom": 0, "magnetic_order": "none"}, "notes_on_the_results": {"notes": ["Charges from +1 to −1 were calculated, in a supercell of 64 atoms whose images lie 11.1 Å apart. There, at one mean-value k-point, away from Γ, VASP relaxed nine defect structures with PBEsol, and then, with r²SCAN+rVV10, the best at each charge that the defect held. A relaxation stops, often at its first step in the second functional, once it is predicted to gain under 4 meV more in the first or 8 meV in the second, and that gain is counted. One that runs out of steps may have up to 50 meV left. The size correction (after Kumagai and Oba) uses a static permittivity of 9 to over 200 by axis.", "Aligned by the mean electrostatic potential, HSE06's valence-band top lies 0.39 eV below r²SCAN+rVV10's, and its conduction-band bottom 0.15 eV above r²SCAN+rVV10's, whose gap is 2.42 eV with the supercell's settings. These values leave out spin–orbit coupling, which narrows the ground state's gap by 0.12 eV. Unless it is said below, a deep level stays put while those edges move, so its depth changes by that edge's shift.", "The formation energies and levels are from single points in our DFT code with r²SCAN+rVV10, at the same k-point, on the structures that VASP relaxed: the perfect cell's and the defect's at charges of +1, 0 and −1. The elements' energies are our DFT code's too, as the chemical potentials are. The structures, the spins, the orbitals that decide which states count and the band masses are VASP's. So are r²SCAN's own gap and band edges above.", "The level (+1/0) is shallow: no deeper state of its electron was found by a search that began in PBEsol, and a hydrogen-like model with a calculated band mass of 0.35 free-electron masses binds it by under 0.01 eV. No negative state was found to be stable in the gap (though the crossing (+1/−1) lies only 0.16 eV inside the conduction band).", "At a charge of +1, it has 4 O at 2.23 to 2.41 Å, where Pb had 4 O at 2.23 to 2.46 Å.", "At a charge of −1 it or the atoms near it can rearrange, but the best such structure that was found misses being stable by 0.33 eV where it comes nearest: it has 4 O at 2.26 to 2.41 Å, where Pb had 4 O at 2.23 to 2.46 Å, and lies 0.3 Å off the site.", "O₂ is taken as no richer than at 1000 K and 1 bar, and all else is at 0 K. With the Fermi level less than 0.73 eV above the valence-band top its energy is below zero, so it would form until it had pushed the Fermi level back."]}, "run_times": {"this_property": ["Our DFT code, r²SCAN single point, 2 runs (8 atoms): 4 s (240 k-points) and 5 s (72 k-points) on 4 vCPUs (AMD EPYC 9R45).", "Our DFT code, r²SCAN single point with band energies, 5 runs (8 atoms): from 4 s (72 k-points, bands at 15 k-points) to 12 s (72 k-points, bands at 49 k-points) on 4 vCPUs, summing to 36 s.", "Our DFT code, HSE06 single point with band energies (8 atoms, 64 k-points, bands at 5 k-points): 53 s on 16 vCPUs (AMD EPYC).", "Our DFT code, r²SCAN DFPT Γ-point phonons, permittivity and Born charges with their ground state (8 atoms, 96 k-points, further k-points of its own for the field's response): 20 s on 16 vCPUs (AMD EPYC).", "Our DFT code, r²SCAN DFPT Γ-point phonons with their ground state (8 atoms, 384 k-points): 33 s on 16 vCPUs (AMD EPYC).", "pydefect, finite-size charge corrections, 8 runs: 3 to 4 s each on 4 vCPUs (AMD EPYC), summing to 26 s.", "Our DFT code, r²SCAN+rVV10 single point, 4 runs (64 atoms, 1 k-point): from 27 s (charged cell) to 2.4 min (spin-polarised) on 4 vCPUs (Intel Xeon), summing to 4.6 min.", "Our DFT code, r²SCAN+rVV10 single point with band energies (8 atoms, 108 k-points, bands at 4 k-points): 7 s on 4 vCPUs (Intel Xeon).", "Its runs, timed or not, include those on the perfect crystal, and any on an element, but not those behind its hull of competing phases."]}}